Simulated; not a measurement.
{"formula": "YbIr", "space_group": "Pm-3m", "property": "magnetic moments under pressure", "method": {"name": "r²SCAN, from cells of slightly less and more volume with the shape and atoms relaxed, at 0 K", "program": "dft", "known_error": "In our tests of r²SCAN on three strongly magnetic metals, the net moment's fall with pressure was within 12% of the measured one in two of them, but three times too small in YFe₂, and in 29 crystals whose d ln m/d ln V was 1 or more, another meta-GGA found no magnetic order in half, and typically differed by a factor of two in the rest."}, "notes": ["The values leave out spin–orbit coupling.", "The remaining notes are on the crystal's structure and ground state.", "r²SCAN binds trivalent Yb too weakly, by about 0.6 eV for each Yb atom beyond its usual error, and divalent YbCl₂ by 0.4, in our tests against measurement. It also puts Yb's filled 4f levels too high, which narrows the gap of a compound of divalent Yb or closes it.", "r²SCAN can give a metal moments that are too large, or that the real one lacks, and can choose the wrong order."], "caution": "The crystal's structure or ground state is in some doubt; see the notes after the results.", "values": {"log_moment_slope_with_log_volume": -0.27, "hydrostatic_bulk_modulus_GPa": 135}, "structure": {"cell": {"a": 3.357}, "sites": [["Yb", "1a", 0, 0, 0], ["Ir", "1b", 0.5, 0.5, 0.5]], "relaxed_in": "r²SCAN", "starting_structure": "a measured one from the Crystallography Open Database"}, "ground_state": {"method": "r²SCAN", "program": "dft", "energy_above_hull_meV_per_atom": 61, "magnetic_order": "ferromagnetic"}, "notes_on_the_results": {"notes": ["With 2% less and more volume (steps of 0.02 in ln V), and the shape and atoms relaxed, in the same magnetic order, the pressure changes by +2.82 and −2.57 GPa, which is a bulk modulus of 135 GPa.", "The integral of the spin density's size, which is 0.35 μB per atom, changes by +0.51% when squeezed and by −0.56% when stretched, so d ln m/d ln V is −0.27. The net moment changes by +0.005 and −0.005 μB per formula unit.", "The remaining notes are on the crystal's structure and ground state.", "Spin–orbit coupling takes the ground state's density of states at the Fermi level from 1.67 to 4.16 per eV per atom. So large a change may come from a sharp peak, and is then unreliable.", "Spin–orbit coupling takes the ground state's largest spin moment from 0.63 to 0.43 μB."]}, "run_times": {"this_property": ["r²SCAN relaxation in a fixed cell, 3 runs (2 atoms, 5,488 k-points, spin-polarised, 1 step): 51 to 58 s each on 4 vCPUs (AMD EPYC), summing to 2.7 min."]}}